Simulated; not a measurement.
{"formula": "CuPtIrS4", "space_group": "Imma", "property": "refractive index and optical absorption", "method": {"name": "r²SCAN by independent particles, moved to HSE06's gap, without excitons, local fields, phonons or spin–orbit coupling", "program": "dft", "known_error": "In our tests on 54 crystals with direct gaps over 1.2 eV, it missed the refractive index measured below the gap by 3% on average, while Abbe numbers were about a quarter too high, and absorption near the edge was often only half the measured."}, "notes": ["The onsets share the error of HSE06's gap. In our tests on nine compounds of Pd, Pt or Ir without moments, none an oxide, fluoride or chloride, HSE06 missed the measured gap by 0.3 eV on average, either way.", "Coordinates of k are in the reciprocal axes of the conventional cell.", "The remaining notes are on the crystal's structure and ground state.", "r²SCAN puts Cu's and Ag's filled d levels too high, so such a compound's gap is typically 0.6 to 1.1 eV too narrow, and can close."], "caution": "Some of these results are doubtful; see the notes after them.", "structure": {"cell": {"a": 7.013, "b": 7.018, "c": 9.905}, "sites": [["Cu", "4e", 0, 0.25, 0.6224], ["Pt", "4c", 0.25, 0.25, 0.25], ["Ir", "4a", 0, 0, 0], ["S", "8h", 0, 0.0183, 0.2387], ["S", "8i", 0.2273, 0.25, 0.0086]], "relaxed_in": "r²SCAN", "starting_structure": "a calculated one from the Alexandria database"}, "values": {"refractive_index_at_long_wavelengths": 3.68, "electronic_permittivity": 13.6, "refractive_index_at_589_nm": 4.06, "refractive_index_at_589_nm_by_polarisation": {"along a": 4.1, "along b": 4.14, "along c": 3.96}, "birefringence_at_long_wavelengths": 0.153, "birefringence_at_589_nm": 0.182, "abbe_number": null, "onset_of_direct_absorption_at_1_per_μm_eV": 1.12, "onset_above_band_gap_eV": 0.19, "onset_of_direct_absorption_at_10_per_μm_eV": 1.4, "direct_absorption_at_589_nm_per_μm": 20, "efficiency_of_an_ideal_solar_cell_0.5_μm_thick_by_direct_absorption_percent": 25.4}, "ground_state": {"method": "r²SCAN", "program": "dft", "energy_above_hull_meV_per_atom": 0, "magnetic_order": "none"}, "notes_on_the_results": {"notes": ["Every transition is moved up by 0.63 eV, which makes the least direct gap 0.92 eV, as in HSE06. That is also its band gap.", "The transition across r²SCAN's least direct gap, at the zone-boundary point k = (0, 0, 1), is forbidden or nearly so: its Kane energy 2|p|²/m is under 0.01 eV. The first transition at that point whose mean Kane energy is 1 eV or more lies 2.20 eV higher.", "Some polarisation reaches 1 per μm at 1.08 eV, and at 1.29 eV all of them do, a spread of 0.20 eV. By axis, it is first reached at 1.27 eV along a, 1.29 eV along b and 1.08 eV along c.", "Up to 8 eV, the mean ε₂, smoothed by 0.1 eV, has peaks of 7.9 at 1.6 eV, 13 at 2.7 eV, 12 at 4.0 eV and 9.1 at 6.5 eV.", "Light of 589 nm lies above the direct gap, so the index there is the real part of a complex one, which we haven't tested and which can change fast with the wavelength. The mean index rises by 0.0726 from 656 to 486 nm, for an Abbe number of 42.2, which doesn't count, since the crystal absorbs at or near those wavelengths.", "Sunlight (AM1.5G) offers 52.0 mA/cm² above the band gap of 0.92 eV, of which a film 500 nm thick on a mirror, with no reflection at its front, absorbs 43.6. With only the radiative loss of a perfect absorber with that gap, a film's efficiency would be 25.4%. That is as uncertain as the absorption near the edge.", "The shift exceeds the gap that it corrects, so the strength of the absorption near the edge is uncertain. If p, d or f levels of Pt and Ir form a band edge, spin–orbit coupling mixes them, which can brighten a weak or forbidden transition, though not one that parity forbids, and can shrink the spread between polarisations."]}, "run_times": {"this_property": ["HSE06 single point with band energies, 2 runs (14 atoms, 4×4×4 k-mesh): 28 s (bands at 3 k-points) and 30 s (bands at 4 k-points) on 16 vCPUs (AMD EPYC).", "HSE06 single point (14 atoms, 4×4×4 k-mesh): 22 s on 16 vCPUs (AMD EPYC).", "r²SCAN single point with independent-particle optics (14 atoms, 5×5×5 k-mesh, 148 bands, k·p interpolation between the k-points): 73 s on 4 vCPUs (AMD EPYC).", "r²SCAN single point with independent-particle optics (14 atoms, 5×5×5 k-mesh, 1 k-point for the optics, 38 empty bands): 28 s on 4 vCPUs (AMD EPYC).", "Together these used 28 vCPU-minutes."]}}